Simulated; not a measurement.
{"formula": "LaY4Al", "space_group": "P4/mmm", "property": "plasma frequency and Fermi velocity", "method": {"name": "r²SCAN", "program": "The DFT code and BoltzTraP2 26.3.1", "known_error": "In our tests on 28 metals, its plasma frequencies missed the measured ones by 13% in the median and were mostly too high, most of all in the magnets Fe and FeSn, at 1.7 and 2.6 times the measured."}, "notes": ["BoltzTraP2 interpolated the bands from 410 irreducible k-points. The sums over the Fermi surface are at 300 K, without spin–orbit coupling, averaged over magnetic domains. The plasma frequency is Drude's, unscreened. All electrons are taken to have one mean free path λ, which isn't calculated. Correlations that make electrons heavier are left out.", "These are the figures of the magnetic order that is given, and can change much with that order.", "The remaining notes are on the crystal's structure and ground state.", "r²SCAN can give a metal moments that are too large, or that the real one lacks, and can choose the wrong order."], "structure": {"cell": {"a": 3.635, "c": 14.117}, "sites": [["La", "1a", 0, 0, 0], ["Y", "2g", 0, 0, 0.3709], ["Y", "2h", 0.5, 0.5, 0.1894], ["Al", "1d", 0.5, 0.5, 0.5]], "relaxed_in": "r²SCAN", "starting_structure": "a calculated one from the Alexandria database"}, "values": {"plasma_frequency_eV": 2.31, "rms_fermi_velocity_1e5_m_per_s": 3.01, "resistivity_times_mean_free_path_1e-16_ohm_m2": 30.3, "lowest_plasma_frequency_eV": 1.39, "highest_plasma_frequency_eV": 2.65, "resistivity_times_mean_free_path_along_best_axis_1e-16_ohm_m2": 23.7, "resistivity_times_mean_free_path_along_worst_axis_1e-16_ohm_m2": 68.1}, "ground_state": {"method": "r²SCAN", "program": "dft", "energy_above_hull_meV_per_atom": 34, "magnetic_order": "antiferromagnetic"}, "notes_on_the_results": {"notes": ["The plasma frequency is 2.65 eV in the ab plane and 1.39 along c, with a root mean square of 2.31. On their own k-mesh, these sums have 0.70 states per eV and atom at the Fermi level.", "The resistivity times λ is 23.7 × 10⁻¹⁶ Ω m² in the ab plane and 68.1 along c, with a harmonic mean of 30.3."]}, "run_times": {"this_property": ["r²SCAN single point with band energies, 5 runs (12 atoms, 256 k-points, spin-polarised): from 69 s (bands at 61 k-points) to 89 s (bands at 320 k-points) on 16 vCPUs (AMD EPYC), summing to 6.7 min.", "BoltzTraP2, band interpolation and Boltzmann transport, 3 runs (12 atoms, 18 bands): from 4 s (61 irreducible k-points) to 4 s (410 irreducible k-points) on 4 vCPUs (AMD EPYC), summing to 12 s.", "Together these used 1.8 vCPU-hours."]}}